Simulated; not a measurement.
{"formula": "Sr2MgBiSb", "space_group": "Cmc2_1", "property": "orbital make-up of the electronic states", "method": {"name": "r²SCAN+rVV10, with Löwdin's projections of the states", "program": "our DFT code", "known_error": "In our tests on 61 crystals, our DFT code and VASP agreed within 0.05 eV on a centre and 1 point on a share nine times in ten, but another choice of orbitals often changes a share by 10 to 60% of itself, and typically moves a centre by 0.1 eV, or by 0.3 for an early metal's d and 0.7 for a metal's p."}, "notes": ["Our DFT code projects the states on free atoms' orbitals, made orthogonal by Löwdin's method, and our own script averages over energy, so counts and shares are approximate.", "A shell's centre is the mean energy of the middle 80% of its filled states, over all its element's atoms, and its marks are the means around their 10% and 90% points. Its count includes its share of the bonds, so a formally empty shell has one too.", "Energies are from the valence-band top, and states are counted down to −17 eV. A shell may have gaps between its marks, so its centre is a mean and needn't be a level. Weight in a distant band can pull a mark far out, and the centre too.", "The shares of the highest filled and the lowest empty state are means over any states that are degenerate with them. Those within 0.3 eV can differ, since a flatter band nearby can outweigh that state.", "The rest of the states lies in shells that aren't named, such as most elements' outer s, or in no orbital, as between the atoms. Most metals' empty p shells aren't projected on, so their neighbours' counts and shares take in part of that weight.", "The empty d shell of Sr is projected on for the shares, and not for the counts.", "The d shell of Sr is wide enough to take in part of the neighbours' states, so its weight in the filled states can be too high.", "These states are calculated without spin–orbit coupling, which would split Bi 6p and Sb 5p.", "The remaining notes are on the crystal's structure and ground state.", "Without spin–orbit coupling, the gap in r²SCAN+rVV10 of a compound of Pb, Bi or Po can be far wider than the real one, as it is in PbTe and Bi₂Te₃.", "With spin–orbit coupling a gap in r²SCAN+rVV10 is usually too narrow, so it needn't be nearer the real one than the gap without."], "structure": {"cell": {"a": 4.802, "b": 17.878, "c": 8.069}, "sites": [["Sr", "4a", 0, 0.0297, 0], ["Sr", "4a", 0, 0.2056, 0.3367], ["Mg", "4a", 0, 0.4046, 0.1571], ["Bi", "4a", 0, 0.4336, 0.7879], ["Sb", "4a", 0, 0.1708, 0.7431]], "relaxed_in": "r²SCAN+rVV10", "starting_structure": "a calculated one from the Open Quantum Materials Database"}, "values": {"filled_shells": {"Bi 6s": {"electrons_per_atom": 1.8, "centre_eV": -10.03, "lower_mark_eV": -10.2, "upper_mark_eV": -9.1}, "Bi 6p": {"electrons_per_atom": 4.9, "centre_eV": -1.4, "lower_mark_eV": -2.9, "upper_mark_eV": -0.5}, "Sb 5s": {"electrons_per_atom": 1.8, "centre_eV": -8.56, "lower_mark_eV": -8.7, "upper_mark_eV": -7.4}, "Sb 5p": {"electrons_per_atom": 4.9, "centre_eV": -1.55, "lower_mark_eV": -3.0, "upper_mark_eV": -0.7}}, "shares_within_0.3_eV_of_the_valence_band_top_percent": {"Bi 6p": 53, "Sb 5p": 29, "Sr 4d": 15, "the rest": 3}, "shares_within_0.3_eV_of_the_conduction_band_bottom_percent": {"Sr 4d": 75, "Bi 6p": 3, "Sb 5p": 2, "Sb 5s": 1, "the rest": 20}, "shares_of_the_highest_filled_state_percent": {"Bi 6p": 55, "Sb 5p": 32, "Sr 4d": 10, "the rest": 3}, "shares_of_the_lowest_empty_state_percent": {"Sr 4d": 77, "Sb 5p": 1, "Bi 6p": 1, "Sb 5s": 1, "the rest": 21}}, "ground_state": {"method": "r²SCAN+rVV10", "program": "our DFT code", "energy_above_hull_meV_per_atom": 1, "magnetic_order": "none"}, "run_times": {"this_property": ["Our DFT code, r²SCAN+rVV10 single point with density of states, 2 runs (10 atoms, 108 k-points, 1,008-point k-mesh for the density of states): 61 to 82 s each on 16 vCPUs (AMD EPYC).", "Of these, the runs added for the analysis of the shells (methods run: r²SCAN+rVV10) used 16 vCPU-minutes.", "Of these, the runs added for the analysis of the band edges (methods run: r²SCAN+rVV10) used 22 vCPU-minutes.", "A calculation may also rest on runs that weren't added for it."]}}